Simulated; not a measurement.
{"formula": "Sr2GaSnP", "space_group": "P2_1/m", "property": "band gap", "method": {"name": "HSE06, without phonons or spin–orbit coupling, but for the values that name the coupling", "program": "dft", "known_error": "In our tests on 27 semiconductors to which it gave under 1 eV, HSE06 missed the measured gap by 0.2 eV on average."}, "notes": ["HSE06's band edges were sought on its k-mesh, at points where the ground state's bands lie at or near their edges, and where its own levels pointed to a narrower gap. So a place that symmetry doesn't fix is usually taken from those bands, and is only rough.", "The change that spin–orbit coupling makes to the gap is from HSE06 made self-consistent with it.", "Coordinates of k are in the reciprocal axes of the conventional cell."], "caution": "The crystal's structure or ground state is in some doubt; see the notes after the results.", "values": {"band_gap_eV": 0.19, "gap_type": "indirect", "valence_top_at": "Γ", "conduction_bottom_at": "near k = (0.33, 0.46, −0.24)", "least_direct_gap_eV": 0.79, "least_direct_gap_at": "Γ", "band_gap_with_spin_orbit_eV": 0.18, "least_direct_gap_with_spin_orbit_eV": 0.79}, "structure": {"cell": {"a": 7.545, "b": 4.436, "c": 9.448, "beta": 107.2}, "sites": [["Sr", "2e", 0.1908, 0.25, 0.3956], ["Sr", "2e", 0.2323, 0.25, 0.9743], ["Ga", "2e", 0.5151, 0.25, 0.7381], ["Sn", "2e", 0.6882, 0.25, 0.3001], ["P", "2e", 0.8304, 0.25, 0.8244]], "relaxed_in": "r²SCAN+rVV10", "starting_structure": "a calculated one from the Open Quantum Materials Database"}, "ground_state": {"method": "r²SCAN+rVV10", "program": "dft", "energy_above_hull_meV_per_atom": 22, "band_gap_eV": 0.0, "band_gap_with_spin_orbit_eV": 0.0, "magnetic_order": "none"}, "notes_on_the_results": {"notes": ["The remaining notes are on the crystal's structure and ground state.", "The ground state's bands, in r²SCAN+rVV10, touch or overlap only slightly, and that functional can close a real gap."]}, "run_times": {"this_property": ["HSE06 single point with band energies, 11 runs (10 atoms): from 15 s (18 k-points, bands at 5 k-points) to 27 s (30 k-points, bands at 14 k-points) on 16 vCPUs (AMD EPYC), summing to 3.9 min.", "HSE06+SOC single point with band energies, 2 runs (10 atoms, 30 k-points): 85 s (bands at 1 k-point) and 2.1 min (bands at 7 k-points) on 16 vCPUs (AMD EPYC).", "Together these used 2.0 vCPU-hours."]}}